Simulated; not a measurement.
{"formula": "SrCe5P6", "space_group": "C2/m", "property": "orbital make-up of the electronic states", "method": {"name": "r²SCAN+rVV10, with Löwdin's projections of the states", "program": "our DFT code", "known_error": "In our tests on 61 crystals, our DFT code and VASP agreed within 0.05 eV on a centre and 1 point on a share nine times in ten, but another choice of orbitals often changes a share by 10 to 60% of itself, and typically moves a centre by 0.1 eV, or by 0.3 for an early metal's d and 0.7 for a metal's p."}, "notes": ["Our DFT code projects the states on free atoms' orbitals, made orthogonal by Löwdin's method, and our own script averages over energy, so counts and shares are approximate.", "A shell's centre is the mean energy of the middle 80% of its filled states, over all its element's atoms, and its marks are the means around their 10% and 90% points. Its count includes its share of the bonds, so a formally empty shell has one too.", "Energies are from the Fermi level, and states are counted down to −12 eV, or −17 for Ce 5d and P 3p. A shell may have gaps between its marks, so its centre is a mean and needn't be a level. Weight in a distant band can pull a mark far out, and the centre too.", "Densities of states are of both spins, and are converged to about 5%, except beside narrow peaks and in dips. Those at the Fermi level are averaged over about 0.1 eV, so beside a steep edge they take in its tail.", "Most metals' empty p shells aren't projected on, so their neighbours' counts and shares take in part of that weight.", "The empty d shell of Sr is projected on for the shares, and not for the counts.", "The d shells of Sr and Ce are wide enough to take in part of the neighbours' states, so their weight in the filled states and at the Fermi level can be too high.", "These states are calculated without spin–orbit coupling, which would split Ce 4f.", "The remaining notes are on the crystal's structure and ground state.", "r²SCAN leaves the 4f electron of trivalent Ce at the Fermi level, which can make an insulator a metal. A partly filled 4f shell has several states in r²SCAN, and a calculation can end in one that is up to 0.1 eV per atom above the lowest.", "r²SCAN+rVV10 can give a metal moments that are too large, or that the real one lacks, and can choose the wrong order."], "caution": "The crystal's structure or ground state is in some doubt; see the notes after the results.", "structure": {"cell": {"a": 7.262, "b": 12.571, "c": 7.259, "beta": 109.47}, "sites": [["Sr", "2a", 0, 0, 0], ["Ce", "2d", 0, 0.5, 0.5], ["Ce", "4g", 0, 0.3326, 0], ["Ce", "4h", 0, 0.1651, 0.5], ["P", "4i", 0.2591, 0, 0.7432], ["P", "8j", 0.242, 0.3276, 0.7437]], "relaxed_in": "r²SCAN+rVV10", "starting_structure": "a calculated one from the Alexandria database"}, "values": {"filled_shells": {"Ce 5d": {"electrons_per_atom": 2.0, "centre_eV": null, "lower_mark_eV": null, "upper_mark_eV": -1.3}, "Ce 4f": {"electrons_per_atom": 1.1, "centre_eV": -0.39, "lower_mark_eV": -1.7, "upper_mark_eV": 0.0}, "P 3p": {"electrons_per_atom": 3.9, "centre_eV": -1.95, "lower_mark_eV": -3.0, "upper_mark_eV": -1.2}}, "states_at_the_fermi_level_per_eV_per_atom": 1.49, "mean_states_per_eV_per_atom_in_ranges_from_the_fermi_level": {"−1.5 to 0 eV": 0.67, "−0.3 to 0 eV": 1.09, "0 to 0.3 eV": 0.47, "0 to 1.5 eV": 2.36}, "shares_at_the_fermi_level_percent": {"Ce 4f": 95, "Ce 5d": 3, "P 3p": 1, "Sr 4d": 1}, "states_at_the_fermi_level_per_eV_per_atom_of_its_element": {"Sr 4d": 0.1, "Ce 5d": 0.12, "Ce 4f": 3.38, "P 3p": 0.03}}, "ground_state": {"method": "r²SCAN+rVV10", "program": "our DFT code", "energy_above_hull_meV_per_atom": 0, "magnetic_order": "ferromagnetic", "kind_of_order_is_decided_in_this_method": false}, "notes_on_the_results": {"notes": ["Part of Ce 5d lies far down, among the s bands, which pull its lower mark down to −8.7 eV, and can pull its centre too, which comes out at −2.72 eV, so neither is given as a value.", "Within 1.5 eV of the Fermi level the density of states, per eV and atom and averaged over about 0.1 eV, is highest (7.82) at the upper end of that range. Within 1.5 eV of the Fermi level it is lowest (0.002) at −0.45 eV.", "The remaining notes are on the crystal's structure and ground state.", "The magnetic order is undecided, since the lowest states are too close to rank with confidence."]}, "run_times": {"this_property": ["Our DFT code, r²SCAN+rVV10 single point with density of states, 2 runs (12 atoms, 180 k-points, 1,210-point k-mesh for the density of states, spin-polarised): 87 s to 3.6 min each on 16 vCPUs.", "Of these, the runs added for the analysis of the shells (methods run: r²SCAN+rVV10) used 57 vCPU-minutes.", "Of these, the runs added for the analysis of the Fermi level (methods run: r²SCAN+rVV10) used 23 vCPU-minutes.", "A calculation may also rest on runs that weren't added for it."]}}